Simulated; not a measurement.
{"formula": "SrYNi2P2", "space_group": "P-3m1", "property": "relaxed structure and formation energy", "method": {"name": "r²SCAN", "program": "dft", "known_error": "On compounds other than oxides and halides in our tests, it missed measured formation enthalpies by 0.06 eV per atom and volumes by 1.6% on average. Its competing phases and elements may have used one too. Put on one zero, their energies agreed within 0.13 meV per atom in nine of ten, but about one magnetic run in fifty ended in another state."}, "notes": ["A learned potential took the relaxation's first steps, and DFT finished it. No distortion of lower symmetry was looked for, except any that an order of spins or orbitals brings, so the crystal may be unstable against one.", "The hull is built from a list of measured and predicted phases of these elements, in the same method. Most of those were relaxed by a learned potential and then loosely by DFT, which in a few left the potential's cell as it was.", "In our tests the cohesive energies of 22 transition metals missed by 0.4 eV per atom on average, and a compound carries its elements' errors in proportion.", "The states at the Fermi level are averaged over about 0.1 eV.", "Our list of phases has no other structure of this formula, so none was compared."], "structure": {"cell": {"a": 3.897, "c": 8.336}, "sites": [["Sr", "1a", 0, 0, 0], ["Y", "1b", 0, 0, 0.5], ["Ni", "2d", "1/3", "2/3", 0.2707], ["P", "2d", "1/3", "2/3", 0.731]], "relaxed_in": "r²SCAN", "before_relaxation": {"source": "a calculated one from the Alexandria database", "space_group": "P-3m1", "cell": {"a": 3.928, "c": 8.32}, "sites": [["Sr", "1a", 0, 0, 0], ["Y", "1b", 0, 0, 0.5], ["Ni", "2d", "1/3", "2/3", 0.2707], ["P", "2d", "1/3", "2/3", 0.73]]}}, "values": {"formation_energy_eV_per_atom": -1.158, "energy_above_hull_meV_per_atom": 12, "cohesive_energy_eV_per_atom": 4.82, "band_gap_eV": 0.0, "states_at_fermi_level_per_eV_per_atom": 0.29, "unenhanced_sommerfeld_coefficient_mJ_per_K2_per_mol_of_atoms": 0.7, "density_g_per_cm3": 5.39, "volume_Å3_per_atom": 18.27, "magnetic_order": "none", "dimensions_of_bonding": 3, "is_polar": false, "nearest_neighbours_Å": {"Ni–P": 2.25, "Y–Ni": 2.95, "Sr–P": 3.18}, "neighbours": {"Sr": "6 P at 3.18 Å and 6 Ni at 3.19 Å [SrP₆ octahedron, angles 76 to 104°]", "Y": "6 Ni at 2.95 Å and 6 P at 2.96 Å [YP₆ octahedron, angles 82 to 98°]", "Ni": "3 P at 2.25 Å and 3 Y at 2.95 Å [NiP₃ trigonal plane]", "P": "3 Ni at 2.25 Å, 3 Y at 2.96 Å and 3 Sr at 3.18 Å [PNi₃Y₃Sr₃ tricapped trigonal prism]"}, "shortest_distances_of_other_pairs_Å": {"Sr–Sr": 3.9, "Y–Y": 3.9, "Ni–Ni": 3.9}, "lowest_mixture_of_other_formulas": [{"formula": "SrNiP", "space_group": "Cmce", "share_of_atoms": 0.5, "formation_energy_eV_per_atom": -1.005, "structure_is_by_analogy": true}, {"formula": "YNiP", "space_group": "P6_3/mmc", "share_of_atoms": 0.5, "formation_energy_eV_per_atom": -1.334, "structure_is_from": "the Materials Project"}], "energy_above_that_mixture_meV_per_atom": 12}, "notes_on_the_results": {"notes": ["Through its 6 P, Sr shares faces with 2 Y, edges with 6 Sr and 6 Ni, and corners with 12 Y and 6 Ni. Through its 6 P, Y shares faces with 2 Sr, edges with 6 Y and 6 Ni, and corners with 12 Sr and 6 Ni. Through its 3 P, Ni shares edges with 3 Sr and 3 Y, and corners with 3 Sr, 3 Y and 6 Ni (Ni–P–Ni 120°).", "The formation energy is relative to fcc Sr (ferromagnetic in r²SCAN, unlike the real metal; the moments lower that metal by about 8 meV per Sr atom), hcp Y (ferromagnetic in r²SCAN, unlike the real metal; the moments lower that metal by about 40 meV per Y atom), ferromagnetic fcc Ni and black P (measured enthalpies usually start from red P or else from white P, which lies higher).", "The relaxed crystal is itself among the listed phases, one from Alexandria.", "No lower state came from starting with parallel spins."]}, "run_times": {"relaxation_and_ground_state": ["The learned potential PET-OMat, first guess at the structure, which DFT may not use (6 atoms): 10 s on 4 vCPUs (AMD EPYC).", "r²SCAN single point, 5 runs (6 atoms): from 6 s (405 k-points, light settings) to 13 s (405 k-points, spin-polarised, light settings) on 4 vCPUs (AMD EPYC), summing to 47 s.", "r²SCAN relaxation (6 atoms, 450 k-points, 5 steps): 14 s on 4 vCPUs (AMD EPYC).", "r²SCAN single point with band energies (6 atoms, 500 k-points, bands at 202 k-points): 16 s on 4 vCPUs (AMD EPYC).", "Together these used 5.8 vCPU-minutes."]}}